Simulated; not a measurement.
{"material": "amorphous SiO₂/largely crystalline HfO₂ with an oxide layer of 75% Pr and 25% Sc", "family": "dipole layers between amorphous silica and largely crystalline hafnia", "design": {"dopant": "Pr", "codopant": "Sc", "share": 25}, "added_cations_1e14_per_cm2": {"Pr": 5.44, "Sc": 1.81}, "method": "Learned potentials made this structure. NEP89 quenched the two films, and PET-MAD relaxed them, and then, with every mass set to 25 u, melted the middle of the stack at 5000 K, held it at 3200 K for 4.5 ps, cooled it to 1400 K in 9 ps and then to 100 K, and relaxed it. r²SCAN in our DFT code at 500 eV (PAW, Γ point, dipole correction) then relaxed it for up to 12 steps, towards 0.12 eV/Å. Atoms tagged 0 stayed where the potentials put them, and those tagged 2 moved as one body. The undoped stacks' and crystalline oxides' values were calculated beforehand in our DFT code, with the same PAW files. A threshold shift is the vacuum step of a blank, which is the same stack with a layer of HfO₂, less this stack's. The learned potential is poor for open 4f shells, so it melted La in place of Pr, and only the DFT relaxation tells the two apart. There Pr is trivalent, with its 4f electrons held in the core, so their levels are left out of the gap.", "check_against_measurements": "This method missed its check: for six elements, differences between mean shifts were 0.32 V off, where 0.25 was allowed and predicting no change gives 0.44. That supports a large change's direction, and not its size. The other quantities are unchecked. No measured shift was compared for Pr. Measured with Sc alone, in other stacks: −0.05 V for a whole film of its oxide, with fixed charge taken out (Adachi et al., ECS Transactions 11(4), 157, 2007).", "limits": "There is no silicon channel, gate metal or fixed charge, and the layer was put at the interface by hand. The potentials have no explicit long-range electrostatics. PET-MAD's energies favour large dipoles more than r²SCAN's do, so it probably exaggerates differences between layers. The slab's free faces can set its gap. The melt's height is fixed by an assumed volume for each oxide, which the added thickness mostly repeats.", "note": "This is one small glass. Its step scatters from glass to glass by 0.6 to 1.2 V, depending on the layer, so only the mean of many is a prediction. A state's shares are as our DFT code divides it among the atoms, and another division would give other shares.", "caution": "Some of these results are doubtful; see the notes after them.", "zero_of_the_shifts": "The blank only adds HfO₂ to HfO₂, which should shift nothing, yet its vacuum step lies 0.26 ± 0.05 V from that of the stack with no layer, for an unknown cause. So the zero of these shifts is unsure by about that much, and those from the blank were mostly more negative than the measured ones.", "threshold_shift_of_all_cells_V": {"mean": -0.651, "standard_error": 0.072, "cells": 128, "mean_from_the_stack_with_no_layer": -0.387}, "r2SCAN": {"vacuum_step_hafnia_less_silica_eV": -2.036, "slab_gap_eV": 3.36, "highest_filled_state_shares": {"Si": 0.01, "O": 0.95, "Hf": 0.01, "Pr": 0.03, "Sc": 0.01}, "lowest_empty_state_shares": {"Si": 0.0, "O": 0.4, "Hf": 0.6, "Pr": 0.0, "Sc": 0.0}, "threshold_shift_V": -0.046, "largest_force_left_eV_per_angstrom": 0.079, "dopants": {"Pr": {"effective_coordination_number": 5.52, "oxygen_bond_angstrom": 2.425, "share_of_its_oxygens_on_Si": 0.34, "share_of_its_oxygens_on_Hf": 0.66}, "Sc": {"effective_coordination_number": 4.6, "oxygen_bond_angstrom": 2.073, "share_of_its_oxygens_on_Si": 0.4, "share_of_its_oxygens_on_Hf": 0.3}}, "Si_O_Si_bridges": 42, "oxygens_on_one_Si": 12, "O_O_bonds": 0}, "structure_from_the_learned_potentials": {"cell_angstrom": [10.5, 10.5, 29.0], "elements": "Si Si Si O O Si O Si O O O O O Si O Si O Si O O O Si O O Si O O O O O Si Si Si O Si Si O Si O O O O Si O Si O O O O O Si Si O O O Si Si O O O Si O O Si O O O O O O O O Hf O O O Hf O O O O O O O O O O O Hf Hf O O O O Hf O Hf Hf Hf Hf Hf O O O O Hf O Hf O Hf Hf O O O O Hf O O Hf O Hf Hf Hf O O Hf Hf O Hf Hf O O O O Hf O O O O O O O O O O Pr O O O Sc O O Pr O O O Pr Pr O O Pr Sc O Pr", "tags": "10000010011110101010001000001111110011000001101000111111111011110110100012221221221222211111122111212121121212221121112221122111221221211122122111111111111111111111", "positions_angstrom": [[3.911, 6.649, 11.819], [4.351, 6.326, 8.663], [2.448, 8.462, 7.815], [2.838, 4.144, 5.974], [7.627, 9.33, 5.117], [5.653, 1.527, 7.564], [4.987, 0.941, 8.891], [7.677, 0.293, 5.811], [6.146, 0.677, 6.244], [8.234, 4.885, 12.45], [2.33, 6.865, 12.067], [4.056, 6.165, 10.269], [4.984, 7.743, 12.266], [7.079, 5.138, 5.917], [9.038, 2.489, 11.824], [1.261, 4.443, 6.224], [1.814, 3.712, 10.1], [0.442, 7.311, 6.165], [4.867, 9.402, 10.399], [1.574, 8.473, 6.431], [0.241, 3.421, 5.423], [9.214, 2.897, 5.74], [7.241, 8.653, 11.112], [8.537, 1.519, 5.08], [8.112, 7.9, 5.747], [5.745, 7.101, 8.505], [7.882, 7.853, 7.368], [10.353, 6.924, 7.616], [9.643, 4.158, 10.001], [9.315, 10.425, 11.979], [0.231, 7.442, 9.12], [8.586, 1.124, 11.129], [8.48, 7.702, 10.798], [0.689, 6.112, 9.894], [7.291, 6.694, 8.357], [4.309, 4.074, 6.653], [6.958, 1.096, 11.233], [6.034, 1.17, 12.586], [3.362, 9.729, 8.162], [4.557, 2.524, 6.965], [8.149, 4.062, 5.355], [8.451, 0.153, 7.229], [8.473, 1.536, 8.097], [9.63, 8.342, 9.884], [3.963, 10.394, 9.511], [7.405, 5.312, 7.509], [1.474, 8.45, 9.084], [3.285, 7.091, 7.729], [7.002, 2.208, 8.167], [9.685, 7.836, 5.312], [5.772, 8.997, 11.665], [9.366, 4.027, 11.618], [7.922, 6.51, 9.826], [2.467, 1.148, 15.624], [9.452, 1.337, 14.152], [9.595, 10.322, 13.6], [3.052, 0.676, 12.174], [9.0, 1.117, 9.569], [1.962, 1.731, 12.751], [4.376, 4.826, 8.087], [8.358, 6.261, 13.372], [9.174, 7.176, 12.174], [3.236, 9.868, 13.044], [0.641, 4.536, 9.417], [0.984, 4.418, 7.844], [2.853, 0.486, 10.542], [0.565, 9.79, 14.138], [9.368, 2.627, 7.337], [4.485, 1.602, 12.181], [7.318, 6.586, 5.182], [1.026, 5.926, 5.587], [5.529, 4.662, 5.727], [1.302, 9.856, 19.828], [3.811, 6.331, 22.097], [6.298, 1.085, 23.856], [3.811, 9.831, 22.099], [6.425, 3.002, 19.715], [6.341, 6.332, 21.9], [1.094, 6.327, 21.92], [5.473, 3.117, 17.98], [6.298, 4.582, 23.854], [3.499, 1.077, 23.917], [10.444, 1.04, 20.265], [8.738, 8.079, 23.92], [1.053, 4.578, 23.877], [6.298, 8.088, 23.849], [9.068, 2.824, 22.105], [1.987, 4.677, 14.091], [6.147, 9.69, 19.771], [3.558, 6.002, 14.809], [5.016, 8.056, 20.335], [0.382, 4.567, 20.038], [9.665, 6.246, 14.409], [6.34, 9.838, 21.895], [2.35, 6.328, 23.5], [2.394, 8.227, 19.496], [1.143, 6.47, 19.643], [0.872, 6.133, 13.252], [10.186, 1.076, 22.4], [9.332, 0.977, 18.281], [7.591, 9.829, 23.484], [2.572, 6.09, 18.239], [1.095, 9.829, 21.919], [5.492, 1.109, 20.114], [8.818, 0.501, 16.518], [2.35, 2.827, 23.5], [8.096, 2.433, 18.863], [10.183, 4.576, 22.402], [7.499, 4.872, 19.425], [7.591, 6.329, 23.487], [2.35, 9.828, 23.5], [9.068, 9.827, 22.103], [10.414, 8.072, 20.337], [2.456, 0.86, 19.404], [6.343, 2.827, 21.897], [1.318, 2.63, 19.691], [0.268, 4.396, 12.36], [7.967, 10.141, 19.084], [7.591, 2.825, 23.486], [3.498, 8.078, 23.916], [4.929, 4.581, 22.381], [4.094, 4.66, 18.032], [6.196, 6.333, 19.827], [1.095, 2.822, 21.918], [3.814, 2.83, 22.101], [8.987, 8.313, 18.788], [3.643, 7.956, 17.788], [1.804, 7.142, 14.775], [4.928, 8.082, 22.378], [4.931, 1.081, 22.38], [4.376, 7.568, 15.778], [1.054, 8.08, 23.877], [8.737, 4.575, 23.918], [10.268, 6.688, 18.182], [10.184, 8.079, 22.402], [5.014, 4.596, 20.222], [2.344, 9.039, 16.75], [5.945, 10.033, 12.918], [1.055, 1.08, 23.877], [8.741, 1.075, 23.919], [6.639, 2.057, 13.723], [9.068, 6.328, 22.108], [3.497, 4.58, 23.915], [2.811, 3.324, 18.654], [10.494, 9.685, 18.262], [6.58, 8.845, 15.452], [7.48, 7.857, 19.927], [5.192, 6.436, 18.11], [4.274, 5.478, 12.92], [7.752, 1.792, 15.375], [4.989, 9.46, 18.103], [7.076, 6.864, 14.034], [9.186, 4.426, 17.86], [8.947, 3.359, 15.922], [5.994, 0.61, 16.02], [8.632, 9.254, 14.329], [4.175, 1.174, 17.321], [10.32, 8.231, 15.891], [8.251, 8.001, 16.972], [0.226, 2.515, 18.003], [0.725, 2.534, 14.924], [2.439, 9.812, 14.857], [3.898, 4.593, 16.081], [2.902, 3.673, 11.926]]}, "structure_after_r2SCAN": {"cell_angstrom": [10.5, 10.5, 29.0], "elements": "Si Si Si O O Si O Si O O O O O Si O Si O Si O O O Si O O Si O O O O O Si Si Si O Si Si O Si O O O O Si O Si O O O O O Si Si O O O Si Si O O O Si O O Si O O O O O O O O Hf O O O Hf O O O O O O O O O O O Hf Hf O O O O Hf O Hf Hf Hf Hf Hf O O O O Hf O Hf O Hf Hf O O O O Hf O O Hf O Hf Hf Hf O O Hf Hf O Hf Hf O O O O Hf O O O O O O O O O O Pr O O O Sc O O Pr O O O Pr Pr O O Pr Sc O Pr", "tags": "10000010011110101010001000001111110011000001101000111111111011110110100012221221221222211111122111212121121212221121112221122111221221211122122111111111111111111111", "positions_angstrom": [[3.924, 6.526, 11.818], [4.351, 6.326, 8.663], [2.448, 8.462, 7.815], [2.838, 4.144, 5.974], [7.627, 9.33, 5.117], [5.653, 1.527, 7.564], [5.007, 0.919, 8.9], [7.677, 0.293, 5.811], [6.146, 0.677, 6.244], [8.334, 4.661, 12.45], [2.363, 6.753, 12.144], [4.029, 6.152, 10.25], [5.002, 7.616, 12.27], [7.079, 5.138, 5.917], [9.313, 2.316, 11.851], [1.261, 4.443, 6.224], [1.88, 3.631, 10.038], [0.442, 7.311, 6.165], [4.889, 9.308, 10.367], [1.574, 8.473, 6.431], [0.241, 3.421, 5.423], [9.214, 2.897, 5.74], [7.238, 8.533, 11.087], [8.537, 1.519, 5.08], [8.112, 7.9, 5.747], [5.745, 7.101, 8.505], [7.882, 7.853, 7.368], [10.353, 6.924, 7.616], [9.702, 4.053, 9.991], [9.311, 10.225, 11.889], [0.256, 7.389, 9.128], [8.665, 1.033, 11.133], [8.488, 7.593, 10.796], [0.72, 6.056, 9.894], [7.291, 6.694, 8.357], [4.309, 4.074, 6.653], [7.042, 1.124, 11.298], [6.114, 1.055, 12.648], [3.362, 9.729, 8.162], [4.557, 2.524, 6.965], [8.149, 4.062, 5.355], [8.451, 0.153, 7.229], [8.473, 1.536, 8.097], [9.649, 8.256, 9.917], [3.997, 10.354, 9.519], [7.405, 5.312, 7.509], [1.484, 8.417, 9.092], [3.285, 7.091, 7.729], [7.002, 2.208, 8.167], [9.685, 7.836, 5.312], [5.774, 8.875, 11.641], [9.499, 3.88, 11.605], [7.936, 6.425, 9.802], [2.469, 0.616, 15.601], [9.596, 0.961, 14.127], [9.636, 9.984, 13.479], [3.142, 0.559, 12.259], [9.004, 1.088, 9.557], [2.011, 1.567, 12.846], [4.376, 4.826, 8.087], [8.38, 6.055, 13.336], [9.145, 7.013, 12.161], [3.305, 9.706, 13.064], [0.691, 4.48, 9.417], [0.984, 4.418, 7.844], [2.944, 0.441, 10.617], [0.576, 9.296, 13.926], [9.368, 2.627, 7.337], [4.545, 1.521, 12.314], [7.318, 6.586, 5.182], [1.026, 5.926, 5.587], [5.529, 4.662, 5.727], [1.455, 9.22, 19.768], [3.97, 5.678, 22.045], [6.457, 0.432, 23.804], [3.97, 9.178, 22.047], [6.492, 2.348, 19.627], [6.499, 5.679, 21.848], [1.252, 5.674, 21.869], [5.534, 2.477, 17.915], [6.456, 3.93, 23.802], [3.657, 0.424, 23.865], [10.609, 0.398, 20.207], [8.897, 7.426, 23.868], [1.211, 3.925, 23.825], [6.457, 7.435, 23.798], [9.226, 2.171, 22.053], [1.971, 4.496, 14.155], [6.336, 9.052, 19.73], [3.63, 5.634, 14.774], [5.143, 7.422, 20.258], [0.554, 3.924, 20.001], [9.671, 6.115, 14.398], [6.499, 9.185, 21.844], [2.508, 5.675, 23.448], [2.542, 7.597, 19.478], [1.296, 5.84, 19.584], [0.906, 6.036, 13.33], [10.344, 0.423, 22.348], [9.479, 0.353, 18.289], [7.75, 9.176, 23.432], [2.723, 5.491, 18.191], [1.253, 9.176, 21.867], [5.629, 0.452, 20.08], [9.159, -0.12, 16.468], [2.508, 2.174, 23.448], [8.169, 1.764, 18.773], [10.341, 3.923, 22.35], [7.591, 4.199, 19.405], [7.749, 5.676, 23.435], [2.508, 9.176, 23.449], [9.226, 9.174, 22.051], [10.576, 7.444, 20.296], [2.63, 0.237, 19.409], [6.501, 2.174, 21.845], [1.513, 2.001, 19.635], [0.402, 4.355, 12.289], [8.172, 9.493, 19.116], [7.749, 2.172, 23.434], [3.657, 7.425, 23.864], [5.088, 3.928, 22.329], [4.209, 4.048, 17.867], [6.296, 5.67, 19.772], [1.254, 2.17, 21.866], [3.972, 2.177, 22.049], [9.125, 7.634, 18.774], [3.851, 7.415, 17.816], [1.913, 6.983, 14.862], [5.087, 7.429, 22.326], [5.089, 0.428, 22.328], [4.509, 7.091, 15.8], [1.212, 7.427, 23.825], [8.895, 3.922, 23.866], [10.364, 6.012, 18.185], [10.342, 7.426, 22.35], [5.113, 3.952, 20.176], [2.782, 8.792, 16.864], [5.977, 9.918, 12.869], [1.213, 0.427, 23.825], [8.899, 0.422, 23.867], [6.764, 1.818, 13.852], [9.227, 5.675, 22.056], [3.656, 3.927, 23.863], [2.903, 2.68, 18.443], [10.645, 9.016, 18.205], [6.62, 8.369, 15.51], [7.609, 7.182, 19.885], [5.34, 5.793, 18.039], [4.296, 5.273, 12.837], [7.908, 1.265, 15.398], [5.286, 8.841, 18.025], [7.05, 6.552, 13.986], [9.356, 3.789, 17.965], [9.119, 2.812, 15.975], [6.19, 0.119, 16.035], [8.579, 9.02, 14.244], [4.189, 0.485, 17.276], [10.227, 8.124, 15.854], [8.311, 7.51, 16.966], [0.354, 1.897, 18.012], [0.836, 2.138, 14.979], [2.478, 9.276, 14.788], [4.036, 4.135, 15.928], [2.819, 3.528, 11.96]]}, "notes_on_the_results": {"known_limit": "Where our DFT code holds a lanthanide's 4f shell in the core, it uses pslibrary's PAW files with an added f projector. That projector was set by agreement with VASP, so a repeat in VASP isn't wholly independent. "}, "run_times": ["melt and quench of 2 cells with the learned potential PET-MAD, 64 runs (164 atoms): 2,229 to 6,141 s each on 4 vCPUs (AMD EPYC, Intel Xeon).", "r²SCAN relaxation in our DFT code, 128 runs (164 atoms): 141 to 1,591 s each on 16 vCPUs (AMD EPYC, Intel Xeon).", "HSE06 single point in our DFT code, 4 runs (164 atoms): 401 to 1,098 s each on 16 vCPUs (AMD EPYC, Intel Xeon)."]}